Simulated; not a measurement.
{"formula": "Hf2Sb2S7", "space_group": "Imm2", "property": "refractive index and optical absorption", "method": {"name": "r²SCAN+rVV10 by independent particles, moved to HSE06's gap, without excitons, local fields, phonons or spin–orbit coupling", "program": "dft", "known_error": "In our tests on 54 crystals with direct gaps over 1.2 eV, it missed the refractive index measured below the gap by 3% on average, while Abbe numbers were about a quarter too high, and absorption near the edge was often only half the measured."}, "notes": ["If p, d or f levels of Sb form a band edge, spin–orbit coupling mixes them, which can brighten a weak or forbidden transition, though not one that parity forbids, and can shrink the spread between polarisations.", "The onsets share the error of HSE06's gap. In our tests on 150 semiconductors to which it gave 1 to 4 eV, HSE06 missed the measured gap by 0.3 eV on average, and was up to about 1 eV too narrow in ionic ones.", "Coordinates of k are in the reciprocal axes of the conventional cell.", "The remaining notes are on the crystal's structure and ground state.", "The gap in r²SCAN+rVV10 is typically 20 to 30% too narrow, by our tests."], "caution": "Some of these results are doubtful; see the notes after them.", "values": {"refractive_index_at_long_wavelengths": 2.88, "electronic_permittivity": 8.32, "refractive_index_at_589_nm": 3.34, "refractive_index_at_589_nm_by_polarisation": {"along a": 3.15, "along b": 3.9, "along c": 2.9}, "birefringence_at_long_wavelengths": 0.541, "birefringence_at_589_nm": 0.993, "abbe_number": null, "onset_of_direct_absorption_at_1_per_μm_eV": 1.81, "onset_above_band_gap_eV": 0.07, "onset_of_direct_absorption_at_10_per_μm_eV": 2.4, "direct_absorption_at_589_nm_per_μm": 3.1, "efficiency_of_an_ideal_solar_cell_0.5_μm_thick_by_direct_absorption_percent": 25.4}, "structure": {"cell": {"a": 3.657, "b": 13.549, "c": 11.287}, "sites": [["Hf", "2a", 0, 0, 0], ["Hf", "2b", 0, 0.5, 0.2073], ["Sb", "4d", 0, 0.2152, 0.4946], ["S", "2a", 0, 0, 0.5453], ["S", "4d", 0, 0.1114, 0.8259], ["S", "4d", 0, 0.3078, 0.1411], ["S", "4d", 0, 0.3897, 0.5859]], "relaxed_in": "r²SCAN+rVV10", "starting_structure": "a calculated one from the Alexandria database"}, "ground_state": {"method": "r²SCAN+rVV10", "program": "dft", "energy_above_hull_meV_per_atom": 116, "magnetic_order": "none"}, "notes_on_the_results": {"notes": ["Every transition is moved up by 0.50 eV, which makes the least direct gap 1.77 eV, as in HSE06. The band gap in HSE06 is 1.74 eV, and without phonons nothing is absorbed between the two.", "The transition across r²SCAN+rVV10's least direct gap, at a point near k = (0, 0, 0.55), is weak: its Kane energy 2|p|²/m is 0.23 eV, as a mean over polarisations (0.00 along a, 0.68 along b and 0.00 along c). The first transition at that point whose mean Kane energy is 1 eV or more lies 0.69 eV higher.", "Some polarisation reaches 1 per μm at 1.78 eV, and at 2.39 eV all of them do, a spread of 0.61 eV. By axis, it is first reached at 2.39 eV along a, 1.78 eV along b and 1.86 eV along c.", "Up to 9 eV, the mean ε₂, smoothed by 0.1 eV, has peaks of 9.2 at 3.5 eV, 9.9 at 4.1 eV, 9.9 at 5.0 eV and 9.3 at 6.2 eV.", "Light of 589 nm lies above the direct gap, so the index there is the real part of a complex one, which we haven't tested and which can change fast with the wavelength. The mean index rises by 0.1792 from 656 to 486 nm, for an Abbe number of 13.1, which doesn't count, since the crystal absorbs at or near those wavelengths.", "Sunlight (AM1.5G) offers 21.2 mA/cm² above the band gap of 1.74 eV, of which a film 500 nm thick on a mirror, with no reflection at its front, absorbs 19.1. With only the radiative loss of a perfect absorber with that gap, a film's efficiency would be 25.4%.", "The remaining notes are on the crystal's structure and ground state.", "The crystal's relaxation moved far from the starting structure."]}, "run_times": {"this_property": ["HSE06 single point with band energies (11 atoms, 81 k-points, bands at 9 k-points): 42 s on 16 vCPUs (AMD EPYC).", "r²SCAN+rVV10 single point with independent-particle optics (11 atoms, 81 k-points, 124 bands, k·p interpolation between the k-points): 67 s on 4 vCPUs (AMD EPYC).", "r²SCAN+rVV10 single point with independent-particle optics (11 atoms, 81 k-points, 1 k-point for the optics, 27 empty bands): 55 s on 4 vCPUs (AMD EPYC).", "Together these used 19 vCPU-minutes."]}}